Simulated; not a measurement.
{"step": "SiIN(C(CH3)(NCH3))(CH3)* → Me-amd* + SiI*", "abbreviations": {"Me-amd": "N,N'-dimethylacetamidinate, C4H9N2"}, "face": "ScSi(010)", "about": "Part of a network of reactions for the thermal atomic layer deposition of ScSi on itself. The slab was cut from the crystal at rev-vdW-DF2's lattice (a = 3.975, b = 9.870, c = 3.658 Å), and is 7.6 Å thick, with its lowest 50% of atoms held and Sc and Si outermost. In rev-vdW-DF2 it had the lowest surface energy of 26 endings of 9 low-index faces that aren't polar, each in its smallest cell, at chemical potentials midway between those of the film's equilibria with its two neighbouring solids. In rev-vdW-DF2's tests of this slab with Cl, CO and an adatom, a finer k-mesh than the energies' moved an energy of adsorption by up to 0.01 eV (0.6%), a wider cell (where the site was the same) by 0.007 eV (0.3%), and more held layers by 0.02 eV (1.1%), where the percentages are of those energies' mean size. Its low work function can bring the program's warning of density in the vacuum, but 7.5 Å more vacuum moved the energies of HN(CH₃)₂, CH₃ and Br by at most 0.001 eV (0.1% of their binding).", "method": "Plane-wave PAW DFT in our DFT code. rev-vdW-DF2 made the structures and vibrations, from starts that learned potentials proposed, and r²SCAN+rVV10, optB88-vdW and RPBE are single points on those structures. optB88-vdW is close kin to rev-vdW-DF2, so their agreement shows little, and RPBE has no dispersion, so it binds large fragments too weakly. A star marks what is adsorbed. Each fragment is alone in its cell on a clean face, where a film that grows is crowded and rough. Energies are electronic, with no zero-point energy unless they say so. The slab is Sc32Si32, with its lowest 32 atoms held, in a cell of 1.16 nm² by 25 Å, with a dipole correction. Its k-mesh is 2×2 shifted for structures and 3×3 for energies, which are extrapolated from a Gaussian smearing of 0.2 eV. Each energy had a search for lower electronic states. rev-vdW-DF2's also tested for a magnet, and the other methods have spin only where it found one. Wavenumbers are with the slab held still, so by the reduced mass the stretch of a bond to one of its atoms is too low, by up to about half where that atom is much the lighter. Reactants and products are each at their lowest found, and apart, from runs that aren't among those timed here. Atoms count as bonded within 1.22 times the sum of their covalent radii plus 0.1 Å, and hollows of different stacking aren't told apart.", "search": "The learned potential PET-MAD began 36 scans and 80 guesses with the bonds half made, and refined the lowest. Another learned potential climbed from 32 copies of the lowest tops. A second search began from a low pose of SiIN(C(CH3)(NCH3))(CH3)* that DFT had relaxed, and DFT also tried pulling that apart. DFT tried 2 of the lowest paths, and a lower one may exist. Moves between sites and conformers are taken to be faster than the step. One calculator jumped between all these structures, which is the likely cause of any warning on its trajectory's energy.", "known_errors": ["Against 15 barriers of small molecules on Ru, Rh, Ir and NiAl, derived from measurements (three are those of functionals that match molecular beams, one of them RPBE), the mean absolute error was 0.41 eV (46% of the mean size) in rev-vdW-DF2, 0.50 (55%) in r²SCAN+rVV10, 0.35 (39%) in optB88-vdW and 0.16 (18%) in RPBE. On average rev-vdW-DF2 put the 7 from the gas 0.56 eV (77%) too low, the 5 splittings on the surface 0.29 eV (31%) too low and the 3 recombinations 0.28 eV (22%) too high. In rev-vdW-DF2, 29 differences between them of over 0.2 eV (0.87 on average) were 58% off, and 86% had the right sign. So rev-vdW-DF2 missed our pass mark (0.2 eV and 25%, with differences under 50% off and 85% right in sign). RPBE met it. Trends between faces are barely tested. No measured case had a halogen, a precursor or a large ligand, or was on Mo or a silicide.", "A random 162 steps were searched again on PET-MAD alone, about three times as hard and from another seed. In rev-vdW-DF2 its top was over 0.1 eV lower (about 14% of a typical barrier) in 24, and that much higher in 11. Only 10 of the lower ones were converged saddles that lead to the products, and those were at most 0.5 eV lower.", "As a test of the program alone, VASP made r²SCAN+rVV10 single points on the same structures for 1099 steps of smaller fragments without spin. Its barriers differed from our DFT code's by a mean 0.004 eV (0.6% of their mean size), and by at most 0.03."], "outcome": "On the lowest proposed path DFT couldn't converge this step's saddle, so the barrier is only an estimate, which may be too high or too low. The top is no stationary point: DFT relaxed it with its reacting coordinates held where PET-MAD's path was highest, and with springs on any other bond within the adsorbate that was about to part. ", "reaction_energy_eV": {"rev-vdW-DF2": -1.34, "r²SCAN+rVV10": -1.47, "optB88-vdW": -1.35, "RPBE": -1.79, "range": "0.45 eV, 30% of their mean size (0.13 eV without RPBE)", "signs": "agree"}, "in_rev-vdW-DF2": {"apart": {"SiIN(C(CH3)(NCH3))(CH3)*": "N to 1 Sc (×2); C to 2 Sc; Si to 3 Sc and 1 Si; I to 1 Sc", "Me-amd*": "N to 1 Sc (×2)", "SiI*": "Si to 2 Sc and 1 Si; I to 2 Sc"}, "at_the_top": {"bonds_to_the_slab_Å": {"N5–Sc(s)": [2.25, 2.31], "C6–Sc(s)": [2.28], "C7–Sc(s)": [2.74], "N11–Sc(s)": [2.29], "Si16–Sc(s)": [2.76], "I17–Sc(s)": [3.01]}, "own_bonds_Å": {"C1–N5": 1.47, "N5–C6": 1.45, "C6–C7": 1.52, "C6–N11": 1.5, "N11–C12": 1.47, "N11–Si16": 1.89, "Si16–I17": 2.91}, "bader_charge_e": -1.94, "bader_charges_e": {"C1": 0.3, "N5": -1.17, "C6": 0.31, "C7": -0.03, "N11": -1.37, "C12": 0.3, "Si16": 0.41, "I17": -0.57}, "work_function_eV": {"clean": 2.93, "with_it": 3.56}, "d_band_centre_of_the_bonded_atoms_when_clean_eV": 1.38, "largest_move_of_a_slab_atom_Å": 0.52, "wavenumbers_cm-1": "26 43 68 79 98 107 146 163 175 203 209 215 228 249 283 314 326 345 402 466 521 629 684 822 962 989 1011 1053 1063 1078 1098 1136 1138 1353 1366 1376 1383 1415 1423 1442 1444 1471 2748 2765 2833 2883 2892 2903 2927 2935 3009"}}, "notes": ["Past the top further bonds part, to give Me-amd* + I* + Si*, so the path doesn't end at the equation's products, and any backward rate follows only from detailed balance."], "run_times": ["a search for a fragment's poses with the learned potential PET-MAD (81 atoms): 911 s on 16 vCPUs (AMD EPYC).", "a search for a step's saddles with the learned potential PET-MAD, 2 runs (81 atoms): 944 to 2,621 s each on 16 vCPUs (AMD EPYC).", "rev-vdW-DF2 search for a saddle and its ends in our DFT code, with the learned potential PET-MAD choosing the steps, 2 runs (81 atoms): 1,867 to 1,990 s each on 16 vCPUs (AMD EPYC).", "rev-vdW-DF2 relaxation of a slab in our DFT code (64 atoms): 66 s on 16 vCPUs (Intel Xeon).", "rev-vdW-DF2 single point on a slab in our DFT code, with a search for lower electronic states, 3 runs (64 to 81 atoms): 26 to 586 s each on 16 vCPUs (AMD EPYC, Intel Xeon).", "r²SCAN+rVV10 single point on a slab in our DFT code, with a search for lower electronic states, 2 runs (64 to 81 atoms): 99 to 255 s each on 16 vCPUs (AMD EPYC, Intel Xeon).", "optB88-vdW single point on a slab in our DFT code, with a search for lower electronic states, 2 runs (64 to 81 atoms): 34 to 50 s each on 16 vCPUs (AMD EPYC).", "RPBE single point on a slab in our DFT code, with a search for lower electronic states, 2 runs (64 to 81 atoms): 38 to 48 s each on 16 vCPUs (AMD EPYC, Intel Xeon).", "searches for saddles and their ends with a learned potential, and not DFT (81 atoms): 45 s on one shared H100.", "rev-vdW-DF2 force constants of an adsorbate by finite differences in our DFT code, 3 runs (81 atoms): 420 to 1,345 s each on 16 vCPUs (AMD EPYC, Intel Xeon)."]}